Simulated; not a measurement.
{"formula": "SrRuIrGa2", "space_group": "I-4m2", "property": "relaxed structure and formation energy", "method": {"name": "r²SCAN", "program": "dft", "known_error": "On alloys and other crystals with few anions or none in our tests, it missed measured formation enthalpies by 0.05 eV per atom and volumes by 1.5% on average. Its competing phases and elements may have used any of our builds. Put on one zero, their energies agreed within 0.13 meV per atom in nine of ten, but about one magnetic run in fifty ended in another state."}, "notes": ["A learned potential took the relaxation's first steps, and DFT finished it. No distortion of lower symmetry was looked for, except any that an order of spins or orbitals brings, so the crystal may be unstable against one.", "The values with spin–orbit coupling rest on a further run, with no atom moved. All the others leave it out.", "The hull is built from a list of measured and predicted phases of these elements, in the same method. Most of those were relaxed by a learned potential and then loosely by DFT, which in a few left the potential's cell as it was.", "In our tests the cohesive energies of 22 transition metals missed by 0.4 eV per atom on average, and a compound carries its elements' errors in proportion.", "The states at the Fermi level are averaged over about 0.1 eV.", "The formation energy is relative to fcc Sr (ferromagnetic in r²SCAN, unlike the real metal; the moments lower that metal by about 8 meV per Sr atom), hcp Ru, fcc Ir and α-Ga.", "Our list of phases has no other structure of this formula, so none was compared."], "structure": {"cell": {"a": 4.292, "c": 10.423}, "sites": [["Sr", "2a", 0, 0, 0], ["Ru", "2c", 0, 0.5, 0.25], ["Ir", "2d", 0, 0.5, 0.75], ["Ga", "4e", 0, 0, 0.3675]], "relaxed_in": "r²SCAN", "before_relaxation": {"source": "a calculated one from the Alexandria database", "space_group": "I-4m2", "cell": {"a": 4.316, "c": 10.562}, "sites": [["Sr", "2a", 0, 0, 0], ["Ru", "2c", 0, 0.5, 0.25], ["Ir", "2d", 0, 0.5, 0.75], ["Ga", "4e", 0, 0, 0.3689]]}}, "values": {"formation_energy_eV_per_atom": -0.453, "energy_above_hull_meV_per_atom": 64, "cohesive_energy_eV_per_atom": 4.63, "band_gap_eV": 0.0, "states_at_fermi_level_per_eV_per_atom": 0.56, "unenhanced_sommerfeld_coefficient_mJ_per_K2_per_mol_of_atoms": 1.32, "density_g_per_cm3": 9.0, "volume_Å3_per_atom": 19.2, "magnetic_order": "none", "formation_energy_with_spin_orbit_eV_per_atom": -0.447, "band_gap_with_spin_orbit_eV": 0.0, "states_at_fermi_level_with_spin_orbit_per_eV_per_atom": 0.62, "dimensions_of_bonding": 3, "is_polar": false, "nearest_neighbours_Å": {"Ir–Ga": 2.47, "Ru–Ga": 2.47, "Sr–Ga": 3.33}, "neighbours": {"Sr": "8 Ga at 3.33 Å, 4 Ru at 3.38 Å and 4 Ir at 3.38 Å", "Ru": "4 Ga at 2.47 Å, 4 Ir at 3.03 Å and 4 Sr at 3.38 Å [distorted cuboctahedron]", "Ir": "4 Ga at 2.47 Å, 4 Ru at 3.03 Å and 4 Sr at 3.38 Å [distorted cuboctahedron]", "Ga": "2 Ru at 2.47 Å, 2 Ir at 2.47 Å, 1 Ga at 2.76 Å and 4 Sr at 3.33 Å"}, "lowest_mixture_of_other_formulas": [{"formula": "SrIr2Ga2", "space_group": "Fddd", "share_of_atoms": 0.5, "formation_energy_eV_per_atom": -0.674, "structure_is_by_analogy": true}, {"formula": "SrGa2", "space_group": "P6/mmm", "share_of_atoms": 0.3, "formation_energy_eV_per_atom": -0.602, "structure_is_from": "the Materials Project"}, {"formula": "Ru", "share_of_atoms": 0.2}], "energy_above_that_mixture_meV_per_atom": 64}, "notes_on_the_results": {"notes": ["No lower state came from starting with parallel or opposed spins. The first, coarse run had moments, which died in the relaxation."]}, "run_times": {"relaxation_and_ground_state": ["The learned potential PET-MAD, first guess at the structure, which DFT may not use (5 atoms): 10 s on 4 vCPUs (Intel Xeon).", "r²SCAN single point, 11 runs: from 6 s (5 atoms, 432 k-points, light settings) to 32 s (10 atoms, 216 k-points, spin-polarised, light settings) on 4 vCPUs (Intel Xeon), summing to 2.5 min.", "r²SCAN single point (10 atoms, 256 k-points, spin-polarised, light settings): 21 s on 16 vCPUs (Intel Xeon).", "r²SCAN relaxation, 2 runs (5 atoms, 400 k-points, spin-polarised, 5 steps): 20 to 27 s each on 4 vCPUs (Intel Xeon).", "r²SCAN single point with band energies (5 atoms, 512 k-points, bands at 199 k-points): 20 s on 4 vCPUs (Intel Xeon).", "r²SCAN single point with density of states (5 atoms, 243 k-points, 1,944-point k-mesh for the density of states): 15 s on 4 vCPUs (Intel Xeon).", "r²SCAN+SOC single point with density of states (5 atoms, 243 k-points, 1,944-point k-mesh for the density of states): 11 s on 16 vCPUs (Intel Xeon).", "Together these used 24 vCPU-minutes."]}}